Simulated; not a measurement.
{"formula": "Rb3Y3ZrTe8", "space_group": "R-3m", "property": "electric field gradients and quadrupole couplings", "method": {"name": "r²SCAN+rVV10", "program": "dft", "known_error": "In our tests on 74 crystals, 83 quadrupole couplings of various elements lay typically 10% from the measured ones, and within 25% four times in five, though small ones can be far off."}, "notes": ["The gradients are for atoms at rest. Vzz is the tensor's principal value of largest size. A coupling is the size of eQVzz/h, for the isotope's tabulated quadrupole moment Q (Stone, IAEA, INDC(NDS)-0833, 2021). A site's number counts its element's sites in the structure's order.", "Spin–orbit coupling is left out, which can move the gradients at and beside Te. In our tests it moved some heavy elements' by next to nothing, and Bi's in Bi₂Se₃ by over half.", "The remaining notes are on the crystal's structure and ground state.", "Without spin–orbit coupling, a narrow gap in r²SCAN+rVV10 of a compound of Sb, Te, Hg or Tl can be too wide as well as too narrow.", "With spin–orbit coupling a gap in r²SCAN+rVV10 is usually too narrow, so it needn't be nearer the real one than the gap without."], "structure": {"cell": {"a": 8.748, "c": 25.852}, "sites": [["Rb", "9d", 0.5, 0, 0.5], ["Y", "9e", 0.5, 0, 0], ["Zr", "3a", 0, 0, 0], ["Te", "6c", 0, 0, 0.2658], ["Te", "18h", 0.1605, 0.8395, 0.0654]], "relaxed_in": "r²SCAN+rVV10", "starting_structure": "a calculated one from the Alexandria database"}, "values": {"sites": {"Rb": {"Vzz_1e21_V_per_m2": -3.74, "asymmetry": 0.35, "Vzz_axis": "along c", "isotope": "87Rb", "quadrupole_coupling_size_MHz": 12.1, "highest_NQR_line_MHz": 6.16}, "Y": {"Vzz_1e21_V_per_m2": -0.86, "asymmetry": 0.12}, "Zr": {"Vzz_1e21_V_per_m2": -0.73, "asymmetry": 0.0, "isotope": "91Zr", "quadrupole_coupling_size_MHz": 3.09, "highest_NQR_line_MHz": 0.926}, "Te1": {"Vzz_1e21_V_per_m2": 1.91, "asymmetry": 0.0}, "Te2": {"Vzz_1e21_V_per_m2": 7.11, "asymmetry": 0.11}}}, "ground_state": {"method": "r²SCAN+rVV10", "program": "dft", "energy_above_hull_meV_per_atom": 24, "magnetic_order": "none"}, "run_times": {"this_property": ["r²SCAN+rVV10 single point with electric field gradients (15 atoms, 108 k-points): 14 s on 16 vCPUs (Intel Xeon)."]}}